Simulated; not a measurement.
{"material": "amorphous Hf₅₄Sc₄₆ oxide", "nominal_atomic_percent": {"Hf": 19.49, "O": 63.9, "Sc": 16.61}, "how_its_cells_were_made": "The learned potential PET-MAD-S 1.6 cooled 6 melts of about 97 atoms (starting temperature 4100 to 4500 K) at 89 to 290 K/ps, with its pressure corrected to DFT's, to 45% of their starting temperature, and then to 300 K in a few ps. VASP, in r²SCAN+rVV10 without spin, then relaxed each glass's atoms and volume at 0 K. Springs kept the hot anions from pairing. So fast a quench leaves more disorder than a real glass has, and the composition may really crystallise or unmix.", "cell": "Number 4 of 6. One cell's values scatter about the glass's.", "atoms_in_the_cell": {"Hf": 19, "O": 62, "Sc": 16}, "structure": {"method": "A learned potential's quench, last relaxed in r²SCAN+rVV10 by our DFT code.", "cubic_cell_side_angstrom": 10.633, "positions_angstrom": {"Hf": [[10.33, 9.44, 1.75], [7.5, 0.21, 10.42], [7.03, 7.04, 9.91], [2.67, 5.92, 5.61], [10.54, 9.01, 8.91], [1.79, 3.82, 0.34], [6.12, 4.25, 6.04], [1.21, 2.95, 6.45], [5.14, 9.18, 1.64], [9.71, 3.18, 9.15], [2.75, 8.39, 3.56], [4.02, 4.46, 8.7], [5.29, 1.56, 7.71], [5.42, 7.54, 6.39], [6.99, 3.92, 10.24], [8.28, 1.97, 5.13], [2.79, 10.32, 6.59], [2.5, 7.34, 0.43], [7.87, 4.16, 2.58]], "O": [[6.7, 8.64, 2.78], [0.88, 7.49, 9.75], [2.72, 1.26, 0.66], [6.93, 2.42, 6.65], [3.72, 4.16, 0.93], [5.38, 2.83, 9.5], [6.41, 0.07, 8.51], [8.94, 7.0, 9.32], [8.8, 2.44, 3.16], [3.78, 8.81, 10.52], [9.58, 5.34, 2.92], [8.15, 4.48, 8.71], [8.99, 3.76, 0.74], [1.4, 7.1, 6.71], [3.84, 10.15, 3.02], [10.06, 2.68, 5.61], [2.85, 5.89, 9.57], [5.72, 5.48, 9.5], [3.2, 5.17, 3.73], [4.59, 3.32, 7.09], [9.54, 8.37, 7.13], [1.52, 8.51, 1.86], [4.01, 8.75, 7.3], [9.33, 7.67, 1.4], [2.29, 4.59, 7.27], [3.67, 0.51, 8.5], [0.38, 2.12, 8.06], [0.44, 10.11, 10.51], [6.81, 8.77, 5.64], [1.35, 6.96, 4.11], [6.4, 8.03, 8.19], [1.8, 9.43, 5.06], [10.16, 4.96, 7.18], [6.79, 0.96, 3.98], [5.34, 3.5, 4.43], [4.69, 0.53, 6.06], [2.3, 1.51, 5.74], [8.04, 2.04, 9.79], [6.64, 5.66, 3.18], [0.45, 0.48, 2.64], [3.94, 7.5, 2.03], [1.19, 3.13, 2.23], [6.47, 8.78, 0.05], [2.7, 3.03, 9.34], [7.59, 5.73, 0.72], [8.57, 0.12, 5.84], [9.45, 8.9, 3.69], [6.93, 6.05, 6.48], [0.35, 2.26, 10.54], [1.3, 5.73, 1.2], [1.14, 4.48, 5.02], [1.27, 10.12, 7.95], [4.46, 5.72, 6.74], [3.96, 7.51, 4.92], [4.0, 2.28, 2.73], [5.66, 0.42, 0.76], [0.25, 4.72, 9.77], [8.8, 0.17, 1.3], [8.72, 9.85, 9.15], [6.28, 3.38, 1.51], [9.22, 6.68, 5.18], [7.88, 4.05, 4.86]], "Sc": [[7.63, 9.8, 4.17], [8.72, 6.36, 7.31], [4.77, 4.53, 2.73], [0.06, 8.13, 5.36], [9.75, 5.92, 0.5], [9.76, 4.76, 5.11], [10.01, 1.93, 1.69], [8.3, 7.11, 3.16], [1.31, 5.07, 3.08], [7.82, 9.6, 7.29], [4.85, 9.39, 8.99], [2.3, 1.21, 2.56], [1.68, 0.98, 9.52], [1.13, 5.93, 8.32], [4.53, 2.17, 0.73], [4.95, 1.49, 4.28]]}}, "density": {"method": "The volume that VASP's r²SCAN+rVV10 gave after the learned potential's quench.", "known_error": "It was 4% from the measured density (root mean square) in 45 oxide glasses and dense films.", "g_per_cm3": 7.05}, "thermal_conductivity": {"method": "Calculated by the harmonic theory of Allen and Feldman, in r²SCAN+rVV10 without spin, by our plane-wave PAW DFT code. That relaxed the cell's atoms again at its volume, to 0.003 eV/Å, and found its force constants by perturbation theory, at 500 eV and Γ. They were interpolated to 4×4×4 wavevectors, with the long-ranged forces of the Born charges. A mode's diffusivity sums its couplings to the others by the heat flux, and we gave that sum's delta function a Gaussian's standard deviation of 1.2 meV, which is four spacings of the lower half of the modes. The modes have Bose–Einstein statistics, and the structure is frozen at every temperature. Anharmonicity, the long free paths of sound waves, any electrons' heat and a film's interfaces are left out.", "known_error": "It usually reads low, and it failed its check on films. For about 55 bulk oxide glasses at room temperature, it gave a median 0.8 of the measured value, and 0.65 to 1.1 for eight in ten. About a quarter of those were measured as diffusivities, which we multiplied by our own heat capacities. For 19 oxide and nitride films the median was 0.8 too, but that range was 0.5 to 1.6, and it predicted the changes between one laboratory's films no better than assuming none. In–Zn and In–Ga–Zn oxides read 0.45 to 0.75, and no oxide of Hf or Zr could be checked. Other temperatures are nearly unchecked, and the cold values can be much lower still, as Si₃N₄'s was at 100 K.", "at_300_k_w_per_m_k": 0.858, "along_x_y_and_z_at_300_k_w_per_m_k": [0.893, 0.835, 0.847], "by_temperature_w_per_m_k": {"100 K": 0.398, "150 K": 0.573, "200 K": 0.702, "250 K": 0.794, "300 K": 0.858, "400 K": 0.937, "500 K": 0.98, "600 K": 1.01}}, "dielectric_response": {"method": "Perturbation theory in r²SCAN+rVV10 by our DFT code, on a shifted 2×2×2 mesh, with the ions' part from the harmonic modes at Γ. One soft mode can dominate that part in a cell.", "known_error": "These weren't themselves checked against measurements. In 356 oxide cells both constants were a median 2% above those of a method in VASP, whose static constant erred by about 25% against measured oxides. That one was 1.6 to 1.8 times too high for five of nine films with much La or Zr, and only 0.4 to 0.6 of the four highest measured constants, those of Nb₂O₅, SrTa₂O₆, LaLuO₃ and a bismuth borate.", "electronic_dielectric_constant": 4.31, "static_dielectric_constant": 23.8, "mean_born_charges_e": {"Hf": 4.97, "O": -2.51, "Sc": 3.81}}, "notes_on_the_results": {"remarks": ["2 of the 6 melts showed Bragg peaks at first, and ended amorphous only when cooled again, faster."]}, "run_times": ["r²SCAN+rVV10 relaxation, perturbation theory with a field and Allen–Feldman sums in our DFT code (97 atoms): 667 s on 16 vCPUs (AMD EPYC)."]}